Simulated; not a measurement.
{"formula": "Al2O3", "space_group": "Cmcm", "property": "spin–orbit splittings at the band edges", "method": {"name": "r²SCAN with spin–orbit coupling", "program": "dft", "known_error": "In our tests on 11 semiconductors with no atom heavier than tellurium, r²SCAN's split-off energies were typically 5% under the measured ones (in Carrier and Wei, arXiv:cond-mat/0403409), while its gaps are usually too narrow, and its spin splittings have had only one test against measurement (Sakano et al., arXiv:1205.3005)."}, "notes": ["The bands, and so the gap, were made self-consistent with spin–orbit coupling, with no atom moved.", "The crystal has an inversion, which with time reversal keeps every level twofold, so no band's spins are split.", "The remaining notes are on the crystal's structure and ground state.", "The gap in r²SCAN is typically 20 to 30% too narrow, by our tests."], "structure": {"cell": {"a": 2.648, "b": 8.848, "c": 6.977}, "sites": [["Al", "4a", 0, 0, 0], ["Al", "4c", 0, 0.2456, 0.25], ["O", "4c", 0, 0.893, 0.25], ["O", "8f", 0, 0.3656, 0.5782]], "relaxed_in": "r²SCAN", "starting_structure": "a calculated one from the Open Quantum Materials Database"}, "values": {"r²SCAN_gap_without_the_coupling_eV": 5.58, "r²SCAN_gap_with_the_coupling_eV": 5.58, "valence_top_at": "Γ", "conduction_bottom_at": "Γ", "valence_spin_splitting_meV": 0, "valence_spin_splitting_coefficient_α_eV_Å": 0, "conduction_spin_splitting_meV": 0, "conduction_spin_splitting_coefficient_α_eV_Å": 0}, "measured": ["Measured on Al2O3 (R-3c): band gap 9.0 eV.", "Measured on Al2O3 (sapphire, R-3c): band gap 9.0 eV."], "ground_state": {"method": "r²SCAN", "program": "dft", "energy_above_hull_meV_per_atom": 294, "magnetic_order": "none"}, "notes_on_the_results": {"notes": ["Without the coupling, neither edge is a threefold level that lies clear of the other bands, so no split-off energy is given.", "The remaining notes are on the crystal's structure and ground state.", "The crystal lies 294 meV per atom above another structure of this formula, a measured one (COD 2300448) in space group R-3c."]}, "run_times": {"this_property": ["r²SCAN+SOC single point with band energies (10 atoms, 120 k-points, with a search for the band edges over many further k-points): 6 s on 16 vCPUs (AMD EPYC)."]}}